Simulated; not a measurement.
{"formula": "DyCd", "space_group": "Pm-3m", "property": "plasma frequency and Fermi velocity", "method": {"name": "r²SCAN", "program": "Our DFT code and BoltzTraP2 26.3.1", "known_error": "In our tests on 28 metals, its plasma frequencies missed the measured ones by 13% in the median and were mostly too high, most of all in the magnets Fe and FeSn, at 1.7 and 2.6 times the measured."}, "notes": ["BoltzTraP2 interpolated the bands from 146 irreducible k-points. The sums over the Fermi surface are at 300 K, without spin–orbit coupling. The plasma frequency is Drude's, unscreened. All electrons are taken to have one mean free path λ, which isn't calculated. Correlations that make electrons heavier are left out.", "The remaining notes are on the crystal's structure and ground state.", "Dy is calculated as trivalent, with its 4f electrons held in the core, so their moment and levels are left out. Its PAW file is pslibrary's, regenerated with an added f projector that was set by agreement with VASP."], "structure": {"cell": {"a": 3.72}, "sites": [["Dy", "1a", 0, 0, 0], ["Cd", "1b", 0.5, 0.5, 0.5]], "relaxed_in": "r²SCAN", "starting_structure": "a calculated one from the Materials Project"}, "values": {"plasma_frequency_eV": 4.18, "rms_fermi_velocity_1e5_m_per_s": 4.38, "resistivity_times_mean_free_path_1e-16_ohm_m2": 13.1}, "ground_state": {"method": "r²SCAN", "program": "our DFT code", "energy_above_hull_meV_per_atom": 0, "magnetic_order_without_4f_moments": "none"}, "run_times": {"this_property": ["Our DFT code, r²SCAN single point with band energies, 3 runs (2 atoms, 864 k-points): from 4 s (bands at 60 k-points) to 8 s (bands at 320 k-points) on 4 vCPUs (AMD EPYC), summing to 17 s.", "BoltzTraP2, band interpolation and Boltzmann transport, 2 runs (2 atoms, 3 bands): 5 s (60 irreducible k-points) and 6 s (146 irreducible k-points) on 4 vCPUs (AMD EPYC).", "Together these used 1.9 vCPU-minutes."]}}